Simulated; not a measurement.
{"formula": "NbFeSb", "space_group": "F-43m", "property": "point defect", "of": {"defect": "interstitial H"}, "method": {"name": "r²SCAN supercell at one k-point, searched from several starting structures in PBEsol, corrected for its size, and set against HSE06's band edges", "program": "VASP 6.6.1, with our DFT code for the band edges and the permittivity, and pydefect 0.10.1 for the correction", "known_error": "Hydrogen's levels were 0.07 eV from measured ones on average in eight semiconductors; formation energies were 0.5 eV off for Schottky and Frenkel pairs, nearly all in halides, and a like calculation of neutral oxygen vacancies was 0.8 eV off."}, "notes": ["Charges from +1 to −1 were calculated, in a supercell of 48 atoms whose images lie 10.3 Å apart. There, at one mean-value k-point, away from Γ, VASP relaxed eleven defect structures with PBEsol, and then, with r²SCAN, the best at each charge that the defect held. A relaxation stops, often at its first step in the second functional, once it is predicted to gain under 4 meV more in the first or 8 meV in the second, and that gain is counted. One that runs out of steps may have up to 50 meV left. The size correction (after Kumagai and Oba) uses a static permittivity of 41.", "This method can miss carriers that trap themselves on low-spin Co in its oxides, so it may miss one on Fe here, and a shallow level may in truth be deep.", "H₂ is taken as no richer than at 1000 K and 1 bar, and all else is at 0 K.", "Only its likeliest places were calculated, so a lower one may have been missed. Only the nearest neighbours are listed, so longer bonds may be left out. HSE06 may make the gap of a non-magnetic compound of Fe far too wide, as it does pyrite's by over 1 eV, so levels may lie nearer one edge or both than is given. The edges' error also passes into the formation energies of charged states, and of those with a shallow or localised carrier."], "caution": "The crystal's structure or ground state is in some doubt; see the notes after the results.", "structure": {"cell": {"a": 5.925}, "sites": [["Nb", "4a", 0, 0, 0], ["Fe", "4c", 0.25, 0.25, 0.25], ["Sb", "4b", 0.5, 0.5, 0.5]], "relaxed_in": "r²SCAN", "starting_structure": "a calculated one from the Materials Project"}, "values": {"host_band_gap_eV": 1.26, "stable_charges": [1, 0], "transition_levels": [{"charges": "+1/0", "above_valence_band_eV": 1.26, "below_conduction_band_eV": 0.0, "kind": "shallow donor"}], "formation_energy_with_fermi_level_at_valence_band_top_eV": {"+1": 0.61, "0": 1.87, "-1": 3.36}, "formation_energy_with_fermi_level_in_mid_gap_eV": 1.24, "growth_for_these_energies": {"favours_the_defect": "most", "chemical_potentials_from_elements_at_0_K_eV": {"H": -0.71}, "in_equilibrium_with": ["H₂ gas at 1000 K and 1 bar"]}}, "ground_state": {"method": "r²SCAN", "program": "our DFT code", "energy_above_hull_meV_per_atom": 0, "magnetic_order": "none"}, "notes_on_the_results": {"notes": ["Aligned by the mean electrostatic potential, HSE06's valence-band top lies 0.39 eV below r²SCAN's, and its conduction-band bottom 0.14 eV above r²SCAN's, whose gap is 0.73 eV with the supercell's settings. These values leave out spin–orbit coupling, which hardly changes the ground state's gap. Unless it is said below, a deep level stays put while those edges move, so its depth changes by that edge's shift.", "The level (+1/0) is shallow: no deeper state of its electron was found by a search that began in PBEsol, and a hydrogen-like model with a calculated band mass of 0.33 free-electron masses binds it by under 0.01 eV. No negative state was found to be stable in the gap (though the crossing (+1/−1) lies only 0.11 eV inside the conduction band).", "At a charge of +1, it has 1 Fe at 1.54 Å.", "At a charge of −1 it or the atoms near it can rearrange, but the best such structure that was found misses being stable by 0.23 eV where it comes nearest: it has 1 Nb at 1.83 Å.", "The remaining notes are on the crystal's structure and ground state.", "Without spin–orbit coupling, a narrow gap in r²SCAN of a compound of Sb, Te, Hg or Tl can be too wide as well as too narrow."]}, "run_times": {"this_property": ["Our DFT code, r²SCAN single point (3 atoms, 6×6×6 k-mesh): 4 s on 4 vCPUs (AMD EPYC).", "Our DFT code, HSE06 single point with band energies (3 atoms, 7×7×7 k-mesh, bands at 4 k-points): 35 s on 16 vCPUs (AMD EPYC).", "Our DFT code, r²SCAN single point with band energies (3 atoms, 7×7×7 k-mesh, bands at 4 k-points): 4 s on 4 vCPUs (AMD EPYC).", "Our DFT code, r²SCAN DFPT Γ-point phonons, permittivity and Born charges with their ground state (3 atoms, 432 k-points, further k-points of its own for the field's response): 15 s on 4 vCPUs (AMD EPYC).", "pydefect, finite-size charge corrections, 11 runs: 2 to 3 s each on 4 vCPUs (AMD EPYC), summing to 25 s.", "Its runs, timed or not, include those on the perfect crystal, and any on an element, but not those behind its hull of competing phases."]}}